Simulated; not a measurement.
{"formula": "Zr6Os7Ga16", "space_group": "Fm-3m", "property": "plasma frequency and Fermi velocity", "method": {"name": "r²SCAN", "program": "The DFT code and BoltzTraP2 26.3.1", "known_error": "In our tests on 28 metals, its plasma frequencies missed the measured ones by 13% in the median and were mostly too high, most of all in the magnets Fe and FeSn, at 1.7 and 2.6 times the measured."}, "notes": ["BoltzTraP2 interpolated the bands from 120 irreducible k-points. The sums over the Fermi surface are at 300 K, without spin–orbit coupling. The plasma frequency is Drude's, unscreened. All electrons are taken to have one mean free path λ, which isn't calculated. Correlations that make electrons heavier are left out."], "values": {"plasma_frequency_eV": 2.6, "rms_fermi_velocity_1e5_m_per_s": 3.25, "resistivity_times_mean_free_path_1e-16_ohm_m2": 28.6}, "structure": {"cell": {"a": 12.357}, "sites": [["Zr", "24e", 0.2823, 0, 0], ["Os", "4a", 0, 0, 0], ["Os", "24d", 0, 0.25, 0.25], ["Ga", "32f", 0.1238, 0.1238, 0.1238], ["Ga", "32f", 0.3448, 0.3448, 0.3448]], "relaxed_in": "r²SCAN", "starting_structure": "a calculated one from the Materials Project"}, "ground_state": {"method": "r²SCAN", "program": "dft", "energy_above_hull_meV_per_atom": 103, "magnetic_order": "none"}, "notes_on_the_results": {"notes": ["On their own k-mesh, these sums have 0.40 states per eV and atom at the Fermi level.", "The remaining notes are on the crystal's structure and ground state.", "Spin–orbit coupling takes the ground state's density of states at the Fermi level from 0.41 to 0.54 per eV per atom."]}, "run_times": {"this_property": ["r²SCAN single point with band energies, 7 runs (29 atoms, 5×5×5 k-mesh): from 10 s (bands at 16 k-points) to 1.9 min (bands at 320 k-points) on 16 vCPUs (AMD EPYC), summing to 6.0 min.", "BoltzTraP2, band interpolation and Boltzmann transport, 4 runs (29 atoms): from 3 s (13 bands, 22 irreducible k-points) to 5 s (12 bands, 120 irreducible k-points) on 4 vCPUs (AMD EPYC), summing to 16 s.", "Together these used 98 vCPU-minutes."]}}